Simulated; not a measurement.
{"formula": "SrBiF5", "space_group": "C2/c", "property": "dielectric response", "method": {"name": "r²SCAN perturbation theory, at 0 K", "program": "dft", "known_error": "In our tests of r²SCAN on salts of Pb or Bi, without spin–orbit coupling, no electronic permittivity under 10 was compared with a measurement."}, "notes": ["The indices and the reflectance, at normal incidence, hold well below the gap and above the vibrations, and the polarisability is by Clausius and Mossotti's relation. A single permittivity is a mean over directions, and the single index and the reflectance follow from the mean electronic permittivity. The principal indices are listed lowest first, and the birefringence is their spread.", "Tensors have x along a and y in the plane of a and b, and a Born tensor is that of the atom at its site's listed position, with a row for each direction of the field. An element's sites are numbered in the structure's order.", "The listed frequencies are harmonic, at Γ and transverse, with each degenerate set given once, and a negative one is imaginary. Stability away from Γ wasn't calculated.", "The remaining notes are on the crystal's structure and ground state.", "Without spin–orbit coupling, the gap in r²SCAN of a compound of Pb, Bi or Po can be far wider than the real one, as it is in PbTe and Bi₂Te₃.", "With spin–orbit coupling a gap in r²SCAN is usually too narrow, so it needn't be nearer the real one than the gap without."], "caution": "Some of these results are doubtful; see the notes after them.", "structure": {"cell": {"a": 4.363, "b": 16.026, "c": 5.783, "beta": 92.67}, "sites": [["Sr", "4e", 0, 0.179, 0.25], ["Bi", "4e", 0, 0.4225, 0.25], ["F", "4e", 0, 0.8689, 0.25], ["F", "8f", 0.0069, 0.3076, 0.9949], ["F", "8f", 0.2439, 0.4582, 0.6082]], "relaxed_in": "r²SCAN", "starting_structure": "a calculated one, made by putting other elements into a structure from the Materials Project or the Crystallography Open Database and relaxing it with the learned potential PET-OMat"}, "values": {"static_permittivity": null, "electronic_permittivity": 2.82, "ionic_permittivity": null, "refractive_index": 1.68, "principal_refractive_indices": [1.669, 1.68, 1.692], "birefringence": 0.023, "reflectance_below_the_gap": 0.064, "electronic_polarisability_Å3_per_formula_unit": 9.11, "static_permittivity_tensor": null, "electronic_permittivity_tensor": [[2.83, 0, 0.04], [0, 2.82, 0], [0.04, 0, 2.82]], "born_charges_e": [{"site": "Sr", "mean": 2.6, "tensor": [[2.54, 0, 0.12], [0, 2.78, 0], [0.1, 0, 2.5]]}, {"site": "Bi", "mean": 4.41, "tensor": [[4.39, 0, 0.24], [0, 4.42, 0], [0.26, 0, 4.41]]}, {"site": "F1", "mean": -1.48, "tensor": [[-2.78, 0, -0.01], [0, -0.87, 0], [0.1, 0, -0.8]]}, {"site": "F2", "mean": -1.37, "tensor": [[-1.06, 0.03, 0.02], [0.02, -1.68, -0.34], [-0.01, -0.42, -1.36]]}, {"site": "F3", "mean": -1.4, "tensor": [[-1.01, 0.47, -0.19], [0.33, -1.48, -0.48], [-0.22, -0.59, -1.69]]}], "infrared_active_frequencies_cm-1": [-29, 99, 106, 138, 139, 164, 177, 189, 192, 201, 211, 229, 250, 255, 299, 314, 339, 426], "permittivity_that_each_adds": null, "other_optical_frequencies_cm-1": [36, 63, 99, 103, 111, 141, 148, 150, 178, 185, 197, 237, 246, 249, 262, 271, 309, 319, 325, 331, 385], "highest_polar_longitudinal_frequency_cm-1": 444}, "ground_state": {"method": "r²SCAN", "program": "dft", "energy_above_hull_meV_per_atom": 21, "magnetic_order": "none"}, "notes_on_the_results": {"notes": ["The static permittivity is too unsure to count as a result. A vibration at Γ is imaginary, at 29i cm⁻¹, so in r²SCAN the crystal would distort, unless zero-point motion or heat holds it. The ions' response holds only at a minimum. Moving the atoms along the vibration at 29i cm⁻¹ would lower the space group to Cc. From the electrons and the real vibrations alone, the static permittivity would be 14.9 along b, and from 14.7 to 15.5 in the plane of a and c, with a mean of 15.0. That leaves out a polar vibration that came out imaginary or at zero, so a real crystal's value may be far higher for a field along that vibration's dipole.", "The lowest optical vibration's kinetic energy is 59% F and 38% Sr, and the highest one's 98% F.", "By site, the lowest vibration's kinetic energy is 38% Sr, 26% F1, 22% F3 and 11% F2.", "The structure's symmetry forbids piezoelectricity."]}, "run_times": {"this_property": ["r²SCAN DFPT Γ-point phonons, permittivity and Born charges with their ground state (14 atoms, 48 k-points, further k-points of its own for the field's response): 34 s on 16 vCPUs (AMD EPYC)."]}}